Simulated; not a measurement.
{"formula": "Ba4AuO", "space_group": "I4_1/a", "property": "band gap", "method": {"name": "HSE06, without phonons or spin–orbit coupling", "program": "dft", "known_error": "In our tests HSE06 closed several narrow gaps, of up to 0.3 eV, and an optical one of 0.75 eV. A zero can also be false where the real crystal has a lower symmetry."}, "notes": ["The calculation keeps the crystal's symmetry, so it could miss a gap that needs orbitals or charges to order, or atoms to pair."], "structure": {"origin_choice": 2, "cell": {"a": 7.526, "c": 17.023}, "sites": [["Ba", "16f", 0.1539, 0.0021, 0.3026], ["Au", "4a", 0, 0.25, 0.125], ["O", "4b", 0, 0.25, 0.625]], "relaxed_in": "r²SCAN", "starting_structure": "a calculated one from the Alexandria database"}, "values": {"band_gap_eV": 0.0, "band_gap_with_spin_orbit_eV": null}, "ground_state": {"method": "r²SCAN", "program": "dft", "energy_above_hull_meV_per_atom": 99, "band_gap_eV": 0.0, "band_gap_with_spin_orbit_eV": 0.0, "magnetic_order": "none"}, "notes_on_the_results": {"notes": ["HSE06 with spin–orbit coupling wasn't run, since so plain a metal would have no gap with it either.", "The remaining notes are on the crystal's structure and ground state.", "Another structure of this formula, one from Alexandria in space group P2_1/m, lies 71 meV per atom below the crystal."]}, "run_times": {"this_property": ["HSE06 single point with band energies (12 atoms, 32 k-points, bands at 7 k-points): 44 s on 16 vCPUs (Intel Xeon)."]}}